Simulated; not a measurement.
{"formula": "FeSO4·H2O", "space_group": "C2/c", "property": "the elastic constants, and the bulk, shear and Young's moduli", "method": {"name": "small strains, starting from the crystal as relaxed in optB88-vdW", "program": "VASP 6.6.1", "run_in": "optB88-vdW", "as_run": ["VASP strained the relaxed crystal, in optB88-vdW."], "by_quantity": ["bulk modulus: optB88-vdW, Hill's mean"], "in_general": "The cell is strained slightly along each independent direction, its atoms are relaxed, and the elastic constants are read from the stresses, in the ground state's own method and magnetic order. The moduli are Hill's means for a dense polycrystal at 0 K. They say how a perfect crystal gives at first, and nothing of when it yields or breaks. Our DFT code, VASP or ABINIT gives the forces and stresses, and our own scripts fit the constants to them. Outside our DFT code they also relax the atoms, and they correct VASP's stress for its cutoff."}, "notes": ["VASP strained the relaxed crystal, in optB88-vdW."], "values": {"bulk_modulus_in_GPa": 54, "shear_modulus_in_GPa": 25, "Young's_modulus_in_GPa": 66}, "structure": {"cell": {"a": 7.008, "b": 7.652, "c": 7.596, "beta": 116.29}, "sites": [["Fe", "4c", 0.25, 0.25, 0], ["H", "8f", 0.0866, 0.031, 0.7065], ["S", "4e", 0, 0.4086, 0.25], ["O", "4e", 0, 0.8936, 0.25], ["O", "8f", 0.0117, 0.2992, 0.094], ["O", "8f", 0.1944, 0.4748, 0.8375]], "relaxed_in": "optB88-vdW", "starting_structure": "a measured one from the Crystallography Open Database"}, "notes_on_the_results": {"notes": ["Elastic constants in GPa (atoms relaxed under strains of about 1%, x along a and y in the plane of a and b): C₁₁ = 128, C₁₂ = 59.2, C₁₃ = 34.9, C₂₂ = 75.9, C₂₃ = 28.0, C₃₃ = 70.6, C₄₄ = 25.9, C₅₅ = 32.3, C₆₆ = 26.7, C₁₅ = −23.4, C₂₅ = −3.8, C₃₅ = −2.6, C₄₆ = 4.6.", "A polycrystal, by Hill's mean: bulk modulus 53.7 GPa, shear modulus 25.4 GPa, Young's modulus 65.8 GPa, Poisson's ratio 0.30."]}, "run_times": {"this_calculation": ["The learned potential PET-OMat, finite-difference Hessian to precondition DFT's relaxation, 9 runs (36 atoms): 12 to 18 s each on 4 vCPUs (AMD EPYC), summing to 2.4 min.", "VASP, optB88-vdW relaxation in a fixed cell for the elastic constants, 9 runs (36 atoms, 7×7×7 k-mesh, spin-polarised): from 82 min (3 steps) to 6.3 h (5 steps) on 32 vCPUs, summing to 31 h.", "VASP, optB88-vdW single point for the elastic constants (36 atoms, 7×7×7 k-mesh, spin-polarised): 34 min on 32 vCPUs (Intel Xeon).", "Together these used 1014 vCPU-hours."]}}